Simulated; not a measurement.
{"formula": "HgZnSe2", "space_group": "R3m", "property": "band gap under pressure", "method": {"name": "r²SCAN+rVV10, from cells of slightly less and more volume with the shape and atoms relaxed, at 0 K", "program": "dft", "known_error": "In our tests of r²SCAN on nine mostly stiff crystals without moments, the gap's dE/d ln V was on average 1.0 eV from the measured one and its dE/dP 7 meV per GPa, though a soft crystal's error per GPa can be many times that."}, "notes": ["The remaining notes are on the crystal's structure and ground state.", "The ground state's two gaps alone don't show whether spin–orbit coupling has inverted the bands.", "With spin–orbit coupling a gap in r²SCAN+rVV10 is usually too narrow, unless the bands are inverted, so it needn't be nearer the real one than the gap without."], "caution": "Some of these results are doubtful; see the notes after them.", "structure": {"cell": {"a": 4.145, "c": 20.594}, "sites": [["Hg", "3a", 0, 0, 0], ["Zn", "3a", 0, 0, 0.4956], ["Se", "3a", 0, 0, 0.1275], ["Se", "3a", 0, 0, 0.6136]], "relaxed_in": "r²SCAN+rVV10", "starting_structure": "a calculated one from the Materials Project"}, "values": {"gap_slope_with_pressure_meV_per_GPa": 33.7, "gap_slope_with_log_volume_eV": -1.97, "least_direct_gap_slope_with_log_volume_eV": -1.97, "hydrostatic_bulk_modulus_GPa": 58.5}, "ground_state": {"method": "r²SCAN+rVV10", "program": "dft", "energy_above_hull_meV_per_atom": 43, "band_gap_eV": 0.23, "band_gap_with_spin_orbit_eV": 0.12, "magnetic_order": "none"}, "notes_on_the_results": {"notes": ["With 1% less and more volume (steps of 0.01 in ln V), and the shape and atoms relaxed, the pressure changes by +0.60 and −0.57 GPa, which is a bulk modulus of 58.5 GPa. Each 1% of volume changes a by 0.38% and c by 0.24%.", "The r²SCAN+rVV10 gap changes by +20 meV when squeezed and by −20 meV when stretched, so dE/d ln V is −1.97 eV and dE/dP is 33.7 meV per GPa.", "The gap stays direct, so the least direct gap has nearly the same slope.", "Spin–orbit coupling may invert the bands, and these values, which leave it out, could then be far off.", "The remaining notes are on the crystal's structure and ground state.", "Another structure of this formula, one from Alexandria in space group I-42d, lies 26 meV per atom below the crystal.", "In r²SCAN+rVV10, a gap as narrow as this crystal's is often half the real one, or less."]}, "run_times": {"this_property": ["r²SCAN+rVV10 relaxation in a fixed cell, 5 runs (4 atoms, 392 k-points): from 12 s (1 step) to 21 s (4 steps) on 4 vCPUs (AMD EPYC), summing to 84 s.", "r²SCAN+rVV10 single point with band energies, 3 runs (4 atoms, 256 k-points, bands at 150 k-points): 16 s each on 4 vCPUs (AMD EPYC), summing to 48 s.", "Together these used 8.8 vCPU-minutes."]}}